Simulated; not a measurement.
{"material": "amorphous SiO₂/largely crystalline HfO₂ with an oxide layer of 75% Sm and 25% Rb", "family": "dipole layers between amorphous silica and largely crystalline hafnia", "design": {"dopant": "Rb", "codopant": "Sm", "share": 75}, "added_cations_1e14_per_cm2": {"Rb": 1.81, "Sm": 5.44}, "method": "Learned potentials made this structure. NEP89 quenched the two films, and PET-MAD relaxed them, and then, with every mass set to 25 u, melted the middle of the stack at 5000 K, held it at 3200 K for 4.5 ps, cooled it to 1400 K in 9 ps and then to 100 K, and relaxed it. r²SCAN in our DFT code at 500 eV (PAW, Γ point, dipole correction) then relaxed it for up to 12 steps, towards 0.12 eV/Å. Atoms tagged 0 stayed where the potentials put them, and those tagged 2 moved as one body. The undoped stacks' and crystalline oxides' values were calculated beforehand in our DFT code, with the same PAW files. A threshold shift is the vacuum step of a blank, which is the same stack with a layer of HfO₂, less this stack's. The learned potential is poor for open 4f shells, so it melted Y in place of Sm, and only the DFT relaxation tells the two apart. There Sm is trivalent, with its 4f electrons held in the core, so their levels are left out of the gap.", "check_against_measurements": "This method missed its check: for six elements, differences between mean shifts were 0.32 V off, where 0.25 was allowed and predicting no change gives 0.44. That supports a large change's direction, and not its size. The other quantities are unchecked. No measured shift was compared for Rb. No measured shift was compared for Sm.", "limits": "There is no silicon channel, gate metal or fixed charge, and the layer was put at the interface by hand. The potentials have no explicit long-range electrostatics. PET-MAD's energies favour large dipoles more than r²SCAN's do, so it probably exaggerates differences between layers. The slab's free faces can set its gap. The melt's height is fixed by an assumed volume for each oxide, which the added thickness mostly repeats.", "note": "This is one small glass. Its step scatters from glass to glass by 0.6 to 1.2 V, depending on the layer, so only the mean of many is a prediction. A state's shares are as our DFT code divides it among the atoms, and another division would give other shares.", "caution": "Some of these results are doubtful; see the notes after them.", "zero_of_the_shifts": "The blank only adds HfO₂ to HfO₂, which should shift nothing, yet its vacuum step lies 0.26 ± 0.05 V from that of the stack with no layer, for an unknown cause. So the zero of these shifts is unsure by about that much, and those from the blank were mostly more negative than the measured ones.", "threshold_shift_of_all_cells_V": {"mean": -0.799, "standard_error": 0.088, "cells": 126, "mean_from_the_stack_with_no_layer": -0.53}, "r2SCAN": {"vacuum_step_hafnia_less_silica_eV": -1.469, "slab_gap_eV": 4.163, "highest_filled_state_shares": {"O": 0.96, "Si": 0.0, "Hf": 0.04, "Sm": 0.0, "Rb": 0.0}, "lowest_empty_state_shares": {"O": 0.4, "Si": 0.0, "Hf": 0.58, "Sm": 0.01, "Rb": 0.0}, "threshold_shift_V": 0.735, "largest_force_left_eV_per_angstrom": 0.097, "dopants": {"Rb": {"effective_coordination_number": 6.9, "oxygen_bond_angstrom": 3.03, "share_of_its_oxygens_on_Si": 0.67, "share_of_its_oxygens_on_Hf": 0.33}, "Sm": {"effective_coordination_number": 5.18, "oxygen_bond_angstrom": 2.303, "share_of_its_oxygens_on_Si": 0.35, "share_of_its_oxygens_on_Hf": 0.65}}, "Si_O_Si_bridges": 45, "oxygens_on_one_Si": 7, "O_O_bonds": 0}, "structure_from_the_learned_potentials": {"cell_angstrom": [10.5, 10.5, 29.0], "elements": "O O Si O O O O O O O Si O O O Si Si O O Si Si O O Si Si O O Si O Si Si O Si Si Si Si Si O Si Si O Si O Si O O O O O Si O O O O O O Si O O O O O O O Si O O Si O O O O O O Hf Hf Hf O O O Hf O O O O O Hf O O O Hf Hf Hf O O O Hf O O O O O Hf O O O O O O O Hf O O O O Hf O Hf O O Hf Hf O O O Hf O O O O O Hf O Hf Hf Hf Hf O Hf O O O Hf O Hf Sm O O Sm Rb O O O O Rb Sm Sm O O O Sm Sm O", "tags": "101000101101001011110110100000111000111111111010111100001000001000010111221122212111221111121222212112122121221211111212211122222221111211122221111111111111111111", "positions_angstrom": [[8.393, 8.548, 9.887], [10.096, 2.97, 5.934], [0.794, 9.844, 11.18], [10.276, 7.886, 8.057], [8.275, 9.634, 7.414], [0.673, 5.413, 7.176], [8.171, 4.839, 10.265], [6.567, 9.819, 5.269], [1.024, 6.233, 9.613], [3.669, 2.233, 11.0], [7.968, 6.648, 6.283], [5.663, 6.593, 13.68], [10.433, 0.871, 7.479], [6.603, 4.826, 8.275], [6.021, 7.177, 12.207], [10.237, 1.318, 5.924], [1.91, 1.882, 14.471], [8.492, 1.789, 12.666], [7.162, 0.812, 12.744], [2.084, 5.384, 10.525], [8.426, 7.992, 5.427], [4.345, 3.696, 13.088], [4.924, 2.895, 11.831], [3.906, 7.888, 7.833], [3.293, 6.414, 10.879], [9.047, 0.356, 5.3], [1.273, 0.52, 8.31], [5.052, 3.951, 6.454], [8.095, 9.594, 5.801], [8.754, 8.41, 8.366], [5.758, 3.79, 10.727], [3.463, 8.021, 10.84], [3.124, 2.683, 9.536], [2.573, 0.771, 5.77], [4.541, 2.48, 6.904], [5.128, 10.182, 5.934], [2.122, 8.706, 11.415], [9.216, 1.729, 11.204], [8.429, 8.94, 11.417], [7.557, 7.863, 12.358], [6.567, 4.969, 9.963], [4.711, 8.214, 11.973], [1.523, 0.354, 14.012], [2.726, 4.245, 9.562], [1.489, 4.809, 11.882], [2.347, 10.496, 7.206], [7.502, 10.26, 11.538], [4.578, 6.407, 7.684], [9.008, 3.536, 9.79], [10.061, 3.15, 11.0], [6.154, 6.316, 10.813], [8.151, 2.156, 9.994], [7.896, 7.128, 7.852], [5.435, 1.147, 6.616], [3.135, 2.264, 6.108], [9.962, 4.317, 6.896], [1.34, 0.319, 12.415], [4.354, 2.448, 8.511], [2.32, 7.533, 7.594], [6.473, 6.124, 5.926], [8.878, 5.3, 6.173], [1.109, 0.936, 5.089], [4.009, 8.458, 9.366], [0.96, 6.769, 8.07], [9.624, 3.639, 8.343], [4.681, 8.892, 6.82], [5.628, 5.337, 7.077], [1.833, 1.869, 9.026], [3.78, 10.468, 5.01], [9.982, 8.838, 11.955], [10.008, 0.437, 10.797], [1.188, 9.918, 9.517], [5.84, 5.683, 21.979], [7.095, 2.181, 23.56], [6.094, 5.485, 19.747], [6.033, 2.159, 19.674], [8.563, 5.685, 22.166], [5.841, 2.182, 21.978], [5.803, 0.432, 23.935], [3.791, 7.501, 18.147], [5.801, 7.438, 23.935], [1.753, 0.674, 19.962], [8.369, 9.693, 16.698], [10.229, 9.12, 18.198], [0.548, 3.934, 23.927], [9.68, 7.433, 22.453], [2.332, 7.444, 16.755], [7.289, 6.273, 18.217], [9.99, 3.977, 20.339], [3.312, 0.381, 18.744], [8.403, 0.314, 18.393], [7.097, 9.18, 23.56], [4.634, 0.44, 20.368], [3.316, 2.184, 22.175], [5.844, 9.178, 21.977], [9.678, 3.933, 22.452], [0.549, 0.433, 23.928], [4.988, 7.419, 20.108], [8.565, 9.182, 22.167], [4.566, 4.059, 20.261], [10.264, 6.056, 17.871], [4.427, 7.436, 22.465], [7.85, 7.283, 15.786], [8.245, 7.432, 23.983], [2.99, 3.934, 23.987], [6.944, 1.577, 17.94], [5.802, 3.936, 23.936], [0.14, 10.465, 14.85], [8.242, 3.933, 23.979], [1.84, 9.182, 23.56], [4.753, 9.404, 18.269], [0.548, 7.433, 23.928], [4.269, 2.222, 18.411], [2.418, 5.913, 19.149], [8.736, 7.636, 17.578], [2.612, 4.221, 16.581], [0.275, 2.145, 19.822], [0.591, 5.677, 21.971], [7.105, 3.825, 19.772], [1.841, 5.681, 23.559], [7.097, 5.683, 23.56], [10.251, 7.422, 20.312], [2.222, 0.711, 17.106], [7.16, 0.5, 20.137], [9.678, 0.434, 22.454], [3.313, 9.186, 22.174], [2.989, 0.434, 23.99], [3.314, 5.685, 22.173], [0.588, 2.181, 21.973], [8.244, 0.432, 23.982], [4.429, 0.434, 22.466], [9.762, 0.338, 20.288], [1.019, 5.996, 16.037], [0.671, 9.297, 19.916], [6.004, 9.319, 19.9], [4.43, 3.936, 22.463], [0.352, 4.287, 15.213], [3.346, 4.107, 18.468], [10.369, 7.639, 15.687], [0.59, 9.179, 21.972], [8.561, 2.182, 22.166], [1.842, 2.183, 23.559], [2.988, 7.434, 23.988], [0.502, 5.645, 19.703], [8.726, 9.135, 14.722], [9.939, 1.699, 18.023], [2.572, 9.687, 14.569], [6.188, 6.102, 16.14], [9.404, 5.38, 12.81], [5.839, 1.668, 12.413], [4.824, 5.545, 18.04], [1.518, 3.328, 18.803], [2.28, 6.148, 14.41], [5.156, 1.177, 15.701], [2.292, 4.033, 13.688], [1.188, 9.306, 16.519], [7.684, 8.787, 18.983], [4.778, 7.59, 16.274], [7.115, 0.006, 14.112], [3.665, 7.752, 14.353], [1.01, 2.543, 16.496], [2.387, 8.891, 18.941]]}, "structure_after_r2SCAN": {"cell_angstrom": [10.5, 10.5, 29.0], "elements": "O O Si O O O O O O O Si O O O Si Si O O Si Si O O Si Si O O Si O Si Si O Si Si Si Si Si O Si Si O Si O Si O O O O O Si O O O O O O Si O O O O O O O Si O O Si O O O O O O Hf Hf Hf O O O Hf O O O O O Hf O O O Hf Hf Hf O O O Hf O O O O O Hf O O O O O O O Hf O O O O Hf O Hf O O Hf Hf O O O Hf O O O O O Hf O Hf Hf Hf Hf O Hf O O O Hf O Hf Sm O O Sm Rb O O O O Rb Sm Sm O O O Sm Sm O", "tags": "101000101101001011110110100000111000111111111010111100001000001000010111221122212111221111121222212112122121221211111212211122222221111211122221111111111111111111", "positions_angstrom": [[8.44, 8.536, 9.883], [10.096, 2.97, 5.934], [0.874, 9.869, 11.14], [10.276, 7.886, 8.057], [8.275, 9.634, 7.414], [0.673, 5.413, 7.176], [8.242, 4.884, 10.242], [6.567, 9.819, 5.269], [1.032, 6.281, 9.616], [3.657, 2.454, 11.03], [7.968, 6.648, 6.283], [5.829, 6.615, 13.589], [10.433, 0.871, 7.479], [6.603, 4.826, 8.275], [6.143, 7.218, 12.126], [10.237, 1.318, 5.924], [2.126, 2.085, 14.25], [8.514, 1.762, 12.666], [7.158, 0.809, 12.673], [2.154, 5.423, 10.417], [8.426, 7.992, 5.427], [4.708, 3.764, 13.097], [5.043, 2.953, 11.765], [3.906, 7.888, 7.833], [3.381, 6.433, 10.775], [9.047, 0.356, 5.3], [1.273, 0.52, 8.31], [5.052, 3.951, 6.454], [8.095, 9.594, 5.801], [8.754, 8.41, 8.366], [5.847, 3.823, 10.652], [3.534, 8.046, 10.806], [3.12, 2.735, 9.515], [2.573, 0.771, 5.77], [4.541, 2.48, 6.904], [5.128, 10.182, 5.934], [2.194, 8.718, 11.392], [9.254, 1.742, 11.205], [8.526, 8.984, 11.382], [7.666, 7.898, 12.306], [6.644, 5.014, 9.924], [4.82, 8.244, 11.896], [1.724, 0.566, 13.83], [2.726, 4.297, 9.402], [1.576, 4.829, 11.757], [2.347, 10.496, 7.206], [7.558, 10.265, 11.489], [4.578, 6.407, 7.684], [9.044, 3.551, 9.803], [10.099, 3.159, 11.007], [6.234, 6.375, 10.733], [8.176, 2.179, 10.016], [7.896, 7.128, 7.852], [5.435, 1.147, 6.616], [3.135, 2.264, 6.108], [9.962, 4.317, 6.896], [1.492, 0.43, 12.247], [4.354, 2.448, 8.511], [2.32, 7.533, 7.594], [6.473, 6.124, 5.926], [8.878, 5.3, 6.173], [1.109, 0.936, 5.089], [4.049, 8.508, 9.336], [0.96, 6.769, 8.07], [9.624, 3.639, 8.343], [4.681, 8.892, 6.82], [5.628, 5.337, 7.077], [1.848, 1.854, 9.059], [3.78, 10.468, 5.01], [10.077, 8.872, 11.945], [10.029, 0.438, 10.793], [1.188, 9.896, 9.485], [6.179, 5.912, 21.797], [7.434, 2.41, 23.379], [6.394, 5.696, 19.593], [6.34, 2.386, 19.47], [8.902, 5.915, 21.984], [6.18, 2.411, 21.797], [6.142, 0.662, 23.754], [4.107, 7.707, 17.976], [6.14, 7.667, 23.753], [2.053, 0.908, 19.757], [8.62, 9.87, 16.549], [10.448, 9.361, 18.086], [0.887, 4.163, 23.745], [10.018, 7.663, 22.272], [2.687, 7.655, 16.507], [7.618, 6.454, 18.097], [10.295, 4.206, 20.17], [3.625, 0.619, 18.56], [8.684, 0.51, 18.234], [7.436, 9.409, 23.379], [4.939, 0.68, 20.185], [3.654, 2.414, 21.993], [6.182, 9.408, 21.795], [10.016, 4.163, 22.271], [0.888, 0.662, 23.746], [5.275, 7.645, 19.94], [8.904, 9.412, 21.985], [4.857, 4.277, 20.088], [10.576, 6.299, 17.723], [4.766, 7.666, 22.283], [8.152, 7.41, 15.634], [8.583, 7.661, 23.802], [3.328, 4.163, 23.805], [7.263, 1.829, 17.743], [6.14, 4.165, 23.754], [0.358, 10.735, 14.705], [8.581, 4.163, 23.797], [2.179, 9.412, 23.379], [5.034, 9.63, 18.097], [0.886, 7.663, 23.746], [4.577, 2.464, 18.219], [2.735, 6.159, 18.956], [9.002, 7.825, 17.424], [2.899, 4.464, 16.386], [0.576, 2.376, 19.658], [0.93, 5.907, 21.789], [7.403, 4.044, 19.618], [2.18, 5.911, 23.377], [7.435, 5.913, 23.378], [10.583, 7.641, 20.143], [2.573, 1.001, 16.924], [7.454, 0.72, 19.94], [10.017, 0.664, 22.273], [3.652, 9.415, 21.993], [3.328, 0.664, 23.808], [3.652, 5.914, 21.991], [0.927, 2.411, 21.791], [8.583, 0.662, 23.8], [4.768, 0.664, 22.284], [10.071, 0.566, 20.132], [1.274, 6.231, 15.867], [0.969, 9.53, 19.745], [6.285, 9.538, 19.719], [4.768, 4.165, 22.282], [0.542, 4.564, 15.064], [3.636, 4.327, 18.277], [10.628, 7.856, 15.549], [0.929, 9.408, 21.791], [8.9, 2.412, 21.985], [2.181, 2.412, 23.377], [3.326, 7.663, 23.806], [0.829, 5.859, 19.531], [8.928, 9.296, 14.52], [10.209, 1.899, 17.885], [2.814, 9.967, 14.398], [6.494, 6.124, 15.954], [9.678, 5.671, 12.661], [5.858, 1.623, 12.216], [5.128, 5.735, 17.89], [1.794, 3.604, 18.651], [2.434, 6.407, 14.196], [5.16, 1.52, 15.426], [2.588, 4.23, 13.566], [1.462, 9.552, 16.402], [7.944, 8.983, 18.826], [5.159, 7.758, 16.193], [7.031, 0.028, 14.044], [3.917, 7.99, 14.298], [1.182, 2.762, 16.308], [2.642, 9.134, 18.683]]}, "notes_on_the_results": {"known_limit": "Where our DFT code holds a lanthanide's 4f shell in the core, it uses pslibrary's PAW files with an added f projector. That projector was set by agreement with VASP, so a repeat in VASP isn't wholly independent. "}, "run_times": ["melt and quench of 2 cells with the learned potential PET-MAD, 64 runs (162 atoms): 2,104 to 6,999 s each on 4 vCPUs (AMD EPYC, Intel Xeon).", "r²SCAN relaxation in our DFT code, 127 runs (162 atoms): 196 to 1,359 s each on 16 vCPUs (AMD EPYC, Intel Xeon).", "HSE06 single point in our DFT code, 4 runs (162 atoms): 490 to 1,117 s each on 16 vCPUs (AMD EPYC, Intel Xeon)."]}